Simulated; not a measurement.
{"formula": "K2BiAuCl6", "space_group": "P1", "property": "refractive index and optical absorption", "method": {"name": "r²SCAN with spin–orbit coupling, by independent particles, with the shift that would give HSE06's gap without the coupling, and without excitons, local fields or phonons", "program": "dft", "known_error": "In our tests it missed 15 measured gaps of compounds of Tl, Pb or Bi by 0.4 eV on average, mostly too low, and eight refractive indices were 4% too high."}, "notes": ["Each transition is smeared by 0.1 eV, which limits how well an onset is placed.", "The remaining notes are on the crystal's structure and ground state.", "Without spin–orbit coupling, the gap in r²SCAN+rVV10 of a compound of Pb, Bi or Po can be far wider than the real one, as it is in PbTe and Bi₂Te₃.", "With spin–orbit coupling a gap in r²SCAN+rVV10 is usually too narrow, so it needn't be nearer the real one than the gap without."], "caution": "The crystal's structure or ground state is in some doubt; see the notes after the results.", "structure": {"cell": {"a": 7.595, "b": 7.637, "c": 7.354, "alpha": 118.05, "beta": 90.86, "gamma": 121.61}, "sites": [["K", "1a", 0, 0, 0], ["K", "1a", 0.4996, 0.9452, 0.427], ["Bi", "1a", 0.7222, 0.4005, 0.1306], ["Au", "1a", 0.1686, 0.3941, 0.8195], ["Cl", "1a", 0.0575, 0.4912, 0.3591], ["Cl", "1a", 0.3549, 0.2324, 0.7996], ["Cl", "1a", 0.4737, 0.3094, 0.3589], ["Cl", "1a", 0.5666, 0.9239, 0.8578], ["Cl", "1a", 0.8551, 0.8727, 0.3387], ["Cl", "1a", 0.9437, 0.5099, 0.8321]], "relaxed_in": "r²SCAN+rVV10", "starting_structure": "a calculated one from the Alexandria database"}, "values": {"refractive_index_at_long_wavelengths": 1.88, "electronic_permittivity": 3.54, "refractive_index_at_589_nm": 1.95, "refractive_index_at_589_nm_by_polarisation": {"at 13° from c": 1.89, "at 58° from a": 1.94, "at 28° from b": 2.02}, "birefringence_at_long_wavelengths": 0.114, "birefringence_at_589_nm": 0.128, "abbe_number": 15, "onset_of_direct_absorption_at_1_per_μm_eV": 3.55, "onset_above_band_gap_eV": 0.13, "onset_of_direct_absorption_at_10_per_μm_eV": 3.58, "direct_absorption_at_589_nm_per_μm": 0, "efficiency_of_an_ideal_solar_cell_0.5_μm_thick_by_direct_absorption_percent": 1.0}, "ground_state": {"method": "r²SCAN+rVV10", "program": "dft", "energy_above_hull_meV_per_atom": 86, "magnetic_order": "none"}, "notes_on_the_results": {"notes": ["Every transition is moved up by 0.65 eV, which without the coupling would make the least direct gap 4.37 eV, as in HSE06. The coupling narrows r²SCAN's least direct gap by 0.83 eV, to 2.90 eV, which the shift makes 3.55 eV. It narrows r²SCAN's band gap by 0.83 eV, and the same change turns the 4.25 eV in HSE06 into 3.42 eV.", "All polarisations reach 1 per μm together, at 3.55 eV.", "Up to 11 eV, the mean ε₂, smoothed by 0.1 eV, has peaks of 2.4 at 3.7 eV, 3.7 at 5.8 eV and 3.6 at 7.7 eV.", "Without the coupling, by the same functional and shift, absorption would reach 1 per μm at 4.37 eV, which is 0.12 eV above its band gap of 4.25 eV; the spread between polarisations would be 0.16 eV; the index at 589 nm would be 1.90; the Abbe number would be 22.4; a film's efficiency would be 0.0%.", "The remaining notes are on the crystal's structure and ground state.", "The crystal's relaxation moved far from the starting structure."]}, "run_times": {"this_property": ["r²SCAN single point (10 atoms, 3×3×3 k-mesh): 13 s on 4 vCPUs (Intel Xeon).", "r²SCAN single point (10 atoms, 5×5×5 k-mesh): 25 s on 16 vCPUs (Intel Xeon).", "r²SCAN single point with band energies, 2 runs (10 atoms, 3×3×3 k-mesh): 9 s (bands at 156 k-points) and 17 s (bands at 89 k-points) on 16 vCPUs.", "r²SCAN single point with band energies (10 atoms, 3×3×3 k-mesh, bands at 30 k-points): 24 s on 4 vCPUs (Intel Xeon).", "HSE06 single point with band energies (10 atoms, 3×3×3 k-mesh, bands at 10 k-points): 35 s on 16 vCPUs (Intel Xeon).", "r²SCAN+SOC single point with band energies (10 atoms, 3×3×3 k-mesh, with a search for the band edges over many further k-points): 19 s on 16 vCPUs (Intel Xeon).", "r²SCAN+SOC single point with independent-particle optics (10 atoms, 4×4×4 k-mesh, 8×8×8 k-mesh for the optics, 200 bands): 8.1 min on 16 vCPUs (Intel Xeon).", "r²SCAN single point with independent-particle optics (10 atoms, 4×4×4 k-mesh, 8×8×8 k-mesh for the optics, 100 bands): 89 s on 16 vCPUs (Intel Xeon).", "r²SCAN single point with independent-particle optics (10 atoms, 4×4×4 k-mesh, 100 bands, k·p interpolation between the k-points): 2.2 min on 4 vCPUs (Intel Xeon).", "Together these used 3.2 vCPU-hours."]}}